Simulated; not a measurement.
{"formula": "Ba2YCu4O8", "space_group": "Cmmm", "property": "relaxed structure and ground state", "method": {"name": "SCAN", "program": "VASP 6.6.1", "in_general": "The crystal is relaxed with density functional theory in VASP, a plane-wave PAW code, using SCAN, a meta-GGA functional, with spin. DFT starts from a learned potential's guess (PET-MAD or PET-OMat) where that lies near the starting structure, and from the starting structure too where the guess goes far. A few collinear magnetic orders are tried wherever a moment survives, and the relaxation keeps the starting symmetry unless such an order lowers it. All this is at 0 K, for perfectly ordered crystals, without zero-point energy, spin–orbit coupling, a Hubbard U or long-range dispersion forces. VASP gives the energies, forces and stresses, and our own optimiser moves the atoms and the cell, with the stress corrected for the finite cutoff.", "caveats": ["The ground state's runs didn't search the filling of the open d or f shell, so a state of lower energy, perhaps with a gap, may have been missed."]}, "structure": {"cell": {"a": 3.851, "b": 27, "c": 3.854}, "sites": [["Ba", "4i", 0, 0.1351, 0], ["Y", "2a", 0, 0, 0], ["Cu", "4j", 0, 0.287, 0.5], ["Cu", "4j", 0, 0.4388, 0.5], ["O", "4i", 0, 0.447, 0], ["O", "4j", 0, 0.0527, 0.5], ["O", "4j", 0, 0.2179, 0.5], ["O", "4j", 0, 0.3542, 0.5]], "relaxed_in": "SCAN", "starting_structure": "a measured one from the Crystallography Open Database", "before_relaxation": {"space_group": "Cmmm", "cell": {"a": 3.871, "b": 27.231, "c": 3.84}, "sites": [["Ba", "4i", 0, 0.135, 0], ["Y", "2a", 0, 0, 0], ["Cu", "4j", 0, 0.287, 0.5], ["Cu", "4j", 0, 0.4386, 0.5], ["O", "4i", 0, 0.4475, 0], ["O", "4j", 0, 0.0521, 0.5], ["O", "4j", 0, 0.2182, 0.5], ["O", "4j", 0, 0.3544, 0.5]]}}, "values": {"volume_Å3_per_atom": 13.36, "density_g_per_cm3": 6.18, "formation_energy_eV_per_atom": -1.929, "band_gap_eV": 0.0, "magnetic_order": "antiferromagnetic", "net_spin_moment_μB_per_formula_unit": 0.0, "largest_atomic_spin_moment_μB": 0.54}, "measured": ["Measured at 295 K: a = 3.871 Å, b = 27.231 Å and c = 3.840 Å (Lightfoot et al., Acta Crystallographica C, 1991; COD 1000031). The relaxed volume is 1.0% smaller. In the measured cell, the relaxed fractional coordinates put every atom within 0.02 Å of its measured place."], "notes_on_the_results": {"notes": ["Relaxed Ba₂YCu₄O₈: space group Cmmm, 15 atoms in the primitive cell, 13.36 Å³ per atom, 6.18 g/cm³", "Neighbours: Ba has 10 O (4 at 2.74, 4 at 2.94 and 2 at 2.95 Å). Y has 8 O at 2.40 Å [YO₈ cube]. Cu1 has 4 O (1 at 1.82, 1 at 1.86 and 2 at 1.93 Å) [CuO₄ square, angles 86 to 94°]. Cu2 has 5 O (4 at 1.94 and 1 at 2.28 Å) [CuO₅ square pyramid]. O1 and O2 have 2 Cu at 1.94 Å (166 to 167° apart), 2 Y at 2.40 Å and 2 Ba at 2.94 Å. O3 has 3 Cu (1 at 1.86 and 2 at 1.93 Å) and 2 Ba at 2.95 Å. O4 has 2 Cu at 1.82 and 2.28 Å (180° apart) and 4 Ba at 2.74 Å. The shortest Cu–Cu distance is 2.77 Å, Y–Cu 3.19 Å, Ba–Cu 3.38 Å, Ba–Y 3.65 Å, Ba–Ba 3.85 Å and Y–Y 3.85 Å.", "Formation energy: −1.929 eV per atom, from bcc Ba (space group Im-3m), hcp Y (space group P6_3/mmc, ferromagnetic in SCAN, unlike the real metal), fcc Cu (space group Fm-3m) and O₂ molecules.", "Magnetism: antiferromagnetic, with no net moment. Spins are parallel out to 3.30 Å, and opposed in all of the Cu2–Cu2 pairs at 3.85 Å and in all at 5.08 Å. The spins form alternating (111) layers, 2.7 Å apart. The pairs that O bridges at over 140° are Cu–O–Cu at 3.85 Å (166 to 167°), all opposed. The moments within atomic spheres, whose radii are about 0.4 of each atom's shortest bond and so grow with it, are Cu1 ±0.05, Cu2 ±0.54 μB.", "This is the lowest state found from nine collinear starts. On the structure relaxed from parallel spins, rougher runs with fewer k-points give the states these energies in meV per magnetic atom, by the share of Cu2–Cu2 pairs that are opposed: this order (none at 3.33 Å, all at 3.85 Å and half at 10.37 Å), −89; all at 3.33 Å, half at 3.85 Å and none at 10.37 Å, −9.8; all at 3.33 Å, half at 3.85 Å and all at 10.37 Å, −7.7; none at 3.33 Å, half at 3.85 Å and half at 10.37 Å, −5.5; parallel (0.2 μB on Cu), 0. With each relaxed and with the full k-points, this state lies 78 meV per magnetic atom below the state without moments. The list leaves out further states, from +0.6 up. The atoms that count as magnetic here are half of the Cu.", "Band gap (SCAN): none, so it is a metal. The density of states at the Fermi level, averaged over about 0.1 eV, is 0.15 per eV per atom."]}, "run_times": {"this_calculation": ["VASP, SCAN single point, 8 runs (15 atoms, light settings): from 5.2 min (30 k-points, spin-polarised) to 26 min (100 k-points, spin-polarised) on 4 vCPUs (Intel Xeon), summing to 93 min.", "VASP, SCAN single point, 9 runs (spin-polarised): from 8.0 min (15 atoms, 140 k-points, light settings) to 25 min (15 atoms, 240 k-points) on 16 vCPUs, summing to 2.3 h.", "VASP, SCAN single point (30 atoms, 120 k-points, spin-polarised): 22 min on 32 vCPUs (AMD EPYC).", "The learned potential PET-OMat, finite-difference Hessian to precondition DFT's relaxation, 7 runs: from 8 s (15 atoms) to 14 s (30 atoms) on 4 vCPUs, summing to 68 s.", "VASP, SCAN relaxation, 3 runs (15 atoms, spin-polarised): from 16 min (112 k-points, 3 steps) to 2.9 h (120 k-points, 9 steps) on 16 vCPUs (AMD EPYC), summing to 3.8 h.", "VASP, SCAN relaxation, 4 runs (spin-polarised): from 39 min (15 atoms, 240 k-points, 5 steps) to 84 min (30 atoms, 120 k-points, 4 steps) on 32 vCPUs, summing to 4.4 h.", "VASP, SCAN single point with band energies (30 atoms, 120 k-points, bands at 106 k-points, spin-polarised): 81 min on 32 vCPUs (AMD EPYC).", "Together these used 299 vCPU-hours."]}}